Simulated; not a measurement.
{"formula": "Cd2Sb3I", "space_group": "C2/c", "property": "electric field gradients and quadrupole couplings", "method": {"name": "r²SCAN+rVV10", "program": "dft", "known_error": "In our tests on 74 crystals, 83 quadrupole couplings of various elements lay typically 10% from the measured ones, and within 25% four times in five, though small ones can be far off."}, "notes": ["The gradients are for atoms at rest. Vzz is the tensor's principal value of largest size. A coupling is the size of eQVzz/h, for the isotope's tabulated quadrupole moment Q (Stone, IAEA, INDC(NDS)-0833, 2021). A site's number counts its element's sites in the structure's order.", "Spin–orbit coupling is left out, which can move the gradients at and beside Sb and I. In our tests it moved some heavy elements' by next to nothing, and Bi's in Bi₂Se₃ by over half.", "The remaining notes are on the crystal's structure and ground state.", "Without spin–orbit coupling, a narrow gap in r²SCAN+rVV10 of a compound of Sb, Te, Hg or Tl can be too wide as well as too narrow."], "structure": {"cell": {"a": 8.874, "b": 10.346, "c": 8.781, "beta": 101.32}, "sites": [["Cd", "8f", 0.2353, 0.1461, 0.296], ["Sb", "4e", 0, 0.7745, 0.25], ["Sb", "8f", 0.1422, 0.0484, 0.9786], ["I", "4e", 0, 0.3536, 0.25]], "relaxed_in": "r²SCAN+rVV10", "starting_structure": "a calculated one, made by putting other elements into a structure from the Materials Project or the Crystallography Open Database and relaxing it with the learned potential PET-OMat"}, "values": {"sites": {"Cd": {"Vzz_1e21_V_per_m2": -12.9, "asymmetry": 0.44}, "Sb1": {"Vzz_1e21_V_per_m2": -26.5, "asymmetry": 0.67, "isotope": "121Sb", "quadrupole_coupling_size_MHz": 348, "highest_NQR_line_MHz": 97.3}, "Sb2": {"Vzz_1e21_V_per_m2": -26.1, "asymmetry": 0.46, "isotope": "121Sb", "quadrupole_coupling_size_MHz": 343, "highest_NQR_line_MHz": 99.1}, "I": {"Vzz_1e21_V_per_m2": -23.8, "asymmetry": 0.03, "Vzz_axis": "along c", "isotope": "127I", "quadrupole_coupling_size_MHz": 395, "highest_NQR_line_MHz": 119}}}, "ground_state": {"method": "r²SCAN+rVV10", "program": "dft", "energy_above_hull_meV_per_atom": 0, "magnetic_order": "none"}, "notes_on_the_results": {"notes": ["By Löwdin's projections, I's p orbital along the axis of Vzz holds 1.94 electrons, and the two across it 1.83 each on average. These counts move charge from anions to cations, so they compare only between sites with like neighbours, and to about 0.03 electron. In our tests an imbalance of under 0.2 electron followed the gradient poorly."]}, "run_times": {"this_property": ["r²SCAN+rVV10 single point with electric field gradients (12 atoms, 120 k-points): 19 s on 16 vCPUs (Intel Xeon).", "r²SCAN+rVV10 single point (12 atoms, 120 k-points): 25 s on 16 vCPUs (Intel Xeon).", "Together these used 12 vCPU-minutes."]}}